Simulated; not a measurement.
{"formula": "SrMg8Al4", "space_group": "I4/mmm", "property": "optical response and colour of a metal", "method": {"name": "r²SCAN", "program": "dft", "known_error": "In our tests on 21 metals, its reflectance near 633 nm missed the measured one by 4 percentage points in the median, but by 19 to 28 in copper, TiN and AuAl₂, and in an earlier test by 38 in VN."}, "notes": ["The spectrum is that of independent particles, without local fields or spin–orbit coupling. The free electrons' damping isn't calculated, but taken as 0.1 eV. The transitions between bands are smeared by 0.1 eV, and their lifetimes, which would smooth peaks and dips, are left out.", "A reflectance is a flat surface's at normal incidence, and the colour is that of its mirror reflection in daylight. They and ε are means over polarisations. The film is free-standing and has that mean ε, and the sunlight is AM1.5G. The sphere is far smaller than the wavelength, and a value for a range is a mean over photon energy.", "The lowest plasmon is taken as the first energy at which ε₁ rises through zero with an ε₂ under 2, or under 5 if that zero is sharp. The strongest peak of energy loss can lie far higher. Over 8 eV ε₁ often grazes zero, so the plasmon can be many eV wide, and another zero could have counted. Its energy hasn't been tested against measurement."], "structure": {"cell": {"a": 10.004, "c": 5.697}, "sites": [["Sr", "2a", 0, 0, 0], ["Mg", "8i", 0.3525, 0, 0], ["Mg", "8j", 0.2818, 0.5, 0], ["Al", "8f", 0.25, 0.25, 0.25]], "relaxed_in": "r²SCAN", "starting_structure": "a calculated one from the Alexandria database"}, "values": {"unscreened_plasma_energy_of_free_electrons_eV": 5.05, "least_unscreened_plasma_energy_over_polarisations_eV": 4.31, "polarisation_of_plasmon_and_onset": "along c", "lowest_plasmon_eV": 11.84, "interband_onset_eV": null, "reflectance_percent": {"450 nm": 79, "550 nm": 78, "633 nm": 78, "650 nm": 78}, "permittivity_at_633_nm": {"ε1": -25, "ε2": 22}, "interband_ε2": {"0.5 eV": 111, "0.75 eV": 83, "1 eV": 63, "1.25 eV": 49, "1.5 eV": 37, "2 eV": 21, "3 eV": 7.3, "5 eV": 1.7}, "plasmonic_quality_−ε1/ε2_at_633_nm": 1.1, "colour_CIELAB": {"L*": 91, "a*": 0, "b*": -1, "C*": 1}, "sunlight_absorbed_by_an_opaque_piece_percent": 21, "daylight_through_a_10_nm_film_percent": 17, "width_of_hyperbolic_range_eV": 0.0, "absorption_of_a_small_sphere_in_water_um2_per_um3": {"400 to 700 nm": 8.7, "700 to 1350 nm": 2.3}, "mean_interband_ε2_from_800_to_2500_nm": 65}, "ground_state": {"method": "r²SCAN", "program": "dft", "energy_above_hull_meV_per_atom": 17, "magnetic_order": "none"}, "notes_on_the_results": {"notes": ["The free electrons' plasma energy is 5.05 eV (4.3 across c and 6.3 along c). The plasmon is given for light polarised along c, where the crystal conducts best. With the transitions between bands, the lowest plasmon lies at 11.84 eV, where that polarisation's ε₁ rises through zero and ε₂, with the free electrons' part, is 0.08.", "For light polarised along c, the ε₂ of the transitions between bands is already over 1 at 0.3 eV, the lowest energy that is looked at, so no onset is given. A clear window, in which it stays under 1 just above the plasmon, is looked for only where the plasmon lies under 5 eV.", "At 633 nm, depending on the polarisation, it reflects 76% across c and 83% along c, a contrast of 6 points by the unrounded values.", "The absorption of a small sphere of it in water has no strong, clear peak between 0.5 and 5 eV, but rises to 199 μm² per μm³ by 5 eV. The sphere's plasmon needs ε₁ near −3.5 and a small ε₂."]}, "run_times": {"this_property": ["r²SCAN single point with independent-particle optics (13 atoms, 256 k-points, 128-point k-mesh for the optics, 139 bands, k·p interpolation between the k-points): 93 s on 4 vCPUs (AMD EPYC)."]}}